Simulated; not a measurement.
{"material": "amorphous SiO₂/largely crystalline HfO₂ with an oxide layer of 75% V and 25% La", "family": "dipole layers between amorphous silica and largely crystalline hafnia", "design": {"dopant": "La", "codopant": "V", "share": 75}, "added_cations_1e14_per_cm2": {"La": 1.81, "V": 5.44}, "method": "Learned potentials made this structure. NEP89 quenched the two films, and PET-MAD relaxed them, and then, with every mass set to 25 u, melted the middle of the stack at 5000 K, held it at 3200 K for 4.5 ps, cooled it to 1400 K in 9 ps and then to 100 K, and relaxed it. r²SCAN at 500 eV (PAW, Γ point, dipole correction) then relaxed it for up to 12 steps, towards 0.12 eV/Å. Atoms tagged 0 stayed where the potentials put them, and those tagged 2 moved as one body. The undoped stacks' and crystalline oxides' values were calculated beforehand in the DFT code, with the same PAW files. A threshold shift is the vacuum step of a blank, which is the same stack with a layer of HfO₂, less this stack's.", "check_against_measurements": "This method missed its check: for six elements, differences between mean shifts were 0.32 V off, where 0.25 was allowed and predicting no change gives 0.44. That supports a large change's direction, and not its size. The other quantities are unchecked. No measured shift was compared for V.", "limits": "There is no silicon channel, gate metal or fixed charge, and the layer was put at the interface by hand. The potentials have no explicit long-range electrostatics. PET-MAD's energies favour large dipoles more than r²SCAN's do, so it probably exaggerates differences between layers. The slab's free faces can set its gap. The melt's height is fixed by an assumed volume for each oxide, which the added thickness mostly repeats.", "note": "This is one small glass. Its step scatters from glass to glass by 0.6 to 1.2 V, depending on the layer, so only the mean of many is a prediction. A state's shares are as the DFT code divides it among the atoms, and another division would give other shares.", "zero_of_the_shifts": "The blank only adds HfO₂ to HfO₂, which should shift nothing, yet its vacuum step lies 0.26 ± 0.05 V from that of the stack with no layer, for an unknown cause. So the zero of these shifts is unsure by about that much, and those from the blank were mostly more negative than the measured ones.", "threshold_shift_of_all_cells_V": {"mean": -0.343, "standard_error": 0.073, "cells": 127, "mean_from_the_stack_with_no_layer": -0.077}, "r2SCAN": {"vacuum_step_hafnia_less_silica_eV": -0.486, "slab_gap_eV": 0.857, "highest_filled_state_shares": {"Si": 0.0, "O": 0.94, "Hf": 0.06, "V": 0.0, "La": 0.0}, "lowest_empty_state_shares": {"Si": 0.02, "O": 0.26, "Hf": 0.0, "V": 0.72, "La": 0.0}, "threshold_shift_V": -1.309, "largest_force_left_eV_per_angstrom": 0.039, "dopants": {"La": {"effective_coordination_number": 5.66, "oxygen_bond_angstrom": 2.449, "share_of_its_oxygens_on_Si": 0.15, "share_of_its_oxygens_on_Hf": 0.46}, "V": {"effective_coordination_number": 3.87, "oxygen_bond_angstrom": 1.735, "share_of_its_oxygens_on_Si": 0.28, "share_of_its_oxygens_on_Hf": 0.44}}, "Si_O_Si_bridges": 43, "oxygens_on_one_Si": 10, "O_O_bonds": 0}, "structure_from_the_learned_potentials": {"cell_angstrom": [10.5, 10.5, 30.0], "elements": "Si O O Si O O Si O O O O O O O O O O O Si Si O Si O O O O Si Si O O Si O O Si Si O Si O Si Si O O O O Si Si O O O O O O O Si Si O O O Si Si Si O O Si O O O Si O O O Si O O O O Hf O O O O Hf O O O O Hf O O O O O O Hf O Hf O O Hf O O O O Hf Hf Hf Hf Hf O Hf Hf Hf Hf O Hf Hf Hf O Hf O O O O Hf O Hf O O O O O O O O O O Hf O O Hf O Hf O O O O O V O O O O O O V O O La V V O O O O V O V O La O", "tags": "00100110100011011001000010011011101100100111100001101101110010010111010111121121111211222212122221221222112121112122112211122111221212221122211211111111111111111111111111", "positions_angstrom": [[9.808, 4.388, 6.126], [6.827, 3.411, 7.92], [10.127, 2.635, 12.895], [0.954, 9.727, 6.573], [6.502, 7.398, 5.577], [4.769, 6.612, 10.112], [2.94, 4.43, 9.238], [2.878, 5.903, 8.482], [5.442, 5.512, 12.531], [0.759, 0.532, 5.588], [5.803, 4.938, 6.129], [9.678, 7.114, 7.581], [0.262, 5.182, 12.918], [10.071, 1.559, 15.422], [9.866, 4.404, 7.74], [3.298, 8.483, 9.377], [9.274, 9.472, 11.6], [4.779, 7.23, 7.414], [6.358, 0.833, 6.561], [7.968, 8.652, 11.144], [8.28, 4.0, 5.732], [10.03, 7.358, 6.018], [0.396, 3.266, 5.633], [7.738, 0.859, 7.46], [6.556, 4.029, 10.344], [0.888, 8.255, 5.892], [6.811, 3.658, 6.323], [0.83, 6.2, 11.805], [4.944, 7.804, 12.958], [4.859, 0.7, 7.277], [10.462, 4.39, 9.277], [7.375, 7.576, 12.168], [7.713, 1.983, 11.486], [3.263, 0.778, 7.712], [5.83, 3.165, 9.159], [3.405, 4.482, 10.842], [3.914, 7.117, 8.757], [10.159, 9.804, 7.595], [7.325, 0.864, 10.372], [6.037, 6.415, 6.772], [4.265, 3.652, 8.738], [7.717, 3.217, 19.625], [6.06, 1.59, 9.591], [1.483, 3.743, 9.131], [6.289, 6.882, 13.152], [0.844, 1.93, 6.438], [7.196, 6.24, 7.931], [6.655, 10.052, 5.58], [10.175, 5.834, 5.451], [1.432, 9.699, 10.856], [0.357, 5.692, 10.294], [2.39, 1.992, 7.001], [0.364, 7.68, 12.248], [3.001, 9.798, 10.356], [7.415, 8.677, 5.974], [8.418, 7.704, 9.893], [9.279, 3.605, 10.055], [3.189, 0.606, 9.358], [9.21, 0.554, 8.107], [8.287, 7.394, 8.349], [0.329, 9.285, 11.984], [6.299, 2.237, 5.716], [8.869, 8.301, 5.33], [4.279, 9.301, 13.255], [10.222, 1.77, 7.638], [8.302, 4.46, 12.294], [6.896, 9.855, 10.817], [7.962, 3.533, 11.033], [7.6, 8.695, 7.617], [8.785, 0.624, 9.64], [2.43, 9.941, 7.241], [9.563, 4.136, 13.281], [5.161, 2.868, 19.424], [5.211, 7.051, 16.444], [4.538, 8.14, 18.996], [6.214, 9.008, 24.659], [6.174, 4.402, 18.882], [2.508, 6.359, 16.831], [2.716, 9.011, 24.66], [3.085, 8.748, 17.262], [2.591, 2.663, 20.386], [9.674, 9.351, 19.273], [7.91, 5.684, 18.987], [4.46, 6.605, 22.656], [4.549, 5.736, 18.709], [0.929, 0.374, 18.918], [4.459, 2.607, 24.232], [9.712, 6.569, 24.617], [0.962, 9.33, 22.847], [2.712, 3.756, 24.67], [7.966, 8.251, 18.772], [6.21, 1.314, 24.603], [1.935, 1.914, 14.025], [2.713, 10.445, 23.127], [0.954, 1.36, 22.647], [6.214, 10.446, 23.13], [4.458, 1.355, 22.647], [2.708, 7.977, 20.668], [9.714, 10.449, 23.133], [9.714, 9.013, 24.665], [9.704, 5.426, 20.977], [4.463, 9.328, 22.841], [7.963, 1.358, 22.651], [4.464, 7.861, 24.237], [1.053, 1.548, 20.594], [6.213, 9.591, 19.206], [0.96, 2.607, 24.237], [8.126, 1.51, 20.545], [6.207, 3.756, 24.66], [1.018, 6.718, 20.472], [7.883, 6.954, 20.54], [8.472, 2.975, 16.319], [7.965, 7.862, 24.238], [6.929, 4.085, 17.028], [6.21, 5.196, 23.136], [2.711, 5.197, 23.143], [9.5, 4.275, 19.28], [0.471, 10.192, 13.333], [0.963, 7.864, 24.242], [9.71, 1.317, 24.608], [6.138, 5.461, 20.926], [9.726, 0.14, 20.977], [1.694, 0.529, 16.422], [9.712, 5.199, 23.144], [7.966, 6.608, 22.655], [2.715, 9.363, 19.218], [0.788, 5.384, 18.87], [6.255, 0.479, 20.932], [7.963, 4.082, 22.85], [7.966, 9.33, 22.845], [2.72, 5.557, 21.045], [2.713, 6.568, 24.613], [6.034, 9.841, 17.125], [2.708, 1.314, 24.598], [0.962, 4.083, 22.855], [6.216, 6.566, 24.608], [4.417, 6.726, 20.565], [8.98, 4.116, 14.761], [4.458, 4.079, 22.845], [7.96, 2.61, 24.237], [9.71, 3.758, 24.669], [4.264, 1.577, 20.52], [2.61, 0.122, 21.009], [0.958, 6.61, 22.659], [2.478, 6.452, 11.996], [7.998, 0.234, 19.049], [3.938, 9.848, 11.69], [0.446, 1.436, 13.891], [0.911, 8.244, 18.951], [10.448, 6.769, 16.04], [6.236, 8.125, 20.736], [4.369, 0.148, 19.136], [9.942, 2.707, 20.55], [9.974, 9.816, 17.093], [6.602, 10.258, 15.579], [7.327, 1.357, 15.754], [6.972, 6.46, 14.491], [7.962, 6.666, 16.48], [0.238, 0.83, 17.106], [3.971, 7.092, 17.467], [5.375, 10.122, 14.159], [1.218, 4.247, 16.04], [2.914, 9.026, 14.017], [7.757, 9.128, 15.314], [0.741, 5.464, 16.928], [9.775, 2.284, 17.809], [4.093, 5.9, 11.547], [9.678, 7.932, 20.728], [1.483, 8.613, 15.643], [9.48, 4.749, 17.248]]}, "structure_after_r2SCAN": {"cell_angstrom": [10.5, 10.5, 30.0], "elements": "Si O O Si O O Si O O O O O O O O O O O Si Si O Si O O O O Si Si O O Si O O Si Si O Si O Si Si O O O O Si Si O O O O O O O Si Si O O O Si Si Si O O Si O O O Si O O O Si O O O O Hf O O O O Hf O O O O Hf O O O O O O Hf O Hf O O Hf O O O O Hf Hf Hf Hf Hf O Hf Hf Hf Hf O Hf Hf Hf O Hf O O O O Hf O Hf O O O O O O O O O O Hf O O Hf O Hf O O O O O V O O O O O O V O O La V V O O O O V O V O La O", "tags": "00100110100011011001000010011011101100100111100001101101110010010111010111121121111211222212122221221222112121112122112211122111221212221122211211111111111111111111111111", "positions_angstrom": [[9.808, 4.388, 6.126], [6.827, 3.411, 7.92], [10.147, 2.709, 12.755], [0.954, 9.727, 6.573], [6.502, 7.398, 5.577], [4.78, 6.625, 10.096], [2.938, 4.432, 9.238], [2.878, 5.903, 8.482], [5.438, 5.475, 12.476], [0.759, 0.532, 5.588], [5.803, 4.938, 6.129], [9.678, 7.114, 7.581], [0.27, 5.239, 12.899], [10.002, 1.643, 15.243], [9.866, 4.404, 7.74], [3.262, 8.476, 9.333], [9.225, 9.492, 11.595], [4.779, 7.23, 7.414], [6.358, 0.833, 6.561], [7.93, 8.663, 11.133], [8.28, 4.0, 5.732], [10.03, 7.358, 6.018], [0.396, 3.266, 5.633], [7.738, 0.859, 7.46], [6.555, 4.041, 10.322], [0.888, 8.255, 5.892], [6.811, 3.658, 6.323], [0.819, 6.231, 11.761], [4.85, 7.722, 12.831], [4.859, 0.7, 7.277], [10.466, 4.375, 9.271], [7.316, 7.595, 12.146], [7.701, 2.001, 11.474], [3.263, 0.778, 7.712], [5.825, 3.171, 9.157], [3.394, 4.517, 10.831], [3.914, 7.117, 8.757], [10.159, 9.804, 7.595], [7.313, 0.875, 10.368], [6.037, 6.415, 6.772], [4.265, 3.652, 8.738], [7.561, 3.349, 19.473], [6.05, 1.597, 9.579], [1.488, 3.733, 9.119], [6.235, 6.865, 13.106], [0.844, 1.93, 6.438], [7.196, 6.24, 7.931], [6.655, 10.052, 5.58], [10.175, 5.834, 5.451], [1.37, 9.714, 10.763], [0.34, 5.687, 10.264], [2.39, 1.992, 7.001], [0.332, 7.709, 12.164], [2.949, 9.788, 10.304], [7.415, 8.677, 5.974], [8.405, 7.713, 9.89], [9.281, 3.563, 10.009], [3.174, 0.616, 9.345], [9.21, 0.554, 8.107], [8.287, 7.394, 8.349], [0.294, 9.313, 11.925], [6.299, 2.237, 5.716], [8.869, 8.301, 5.33], [4.198, 9.238, 13.157], [10.222, 1.77, 7.638], [8.329, 4.544, 12.181], [6.866, 9.865, 10.784], [7.967, 3.542, 10.992], [7.6, 8.695, 7.617], [8.774, 0.625, 9.635], [2.43, 9.941, 7.241], [9.563, 4.182, 13.192], [5.018, 2.972, 19.275], [4.995, 7.197, 16.2], [4.374, 8.233, 18.819], [6.038, 9.138, 24.473], [6.011, 4.494, 18.693], [2.311, 6.484, 16.671], [2.54, 9.14, 24.474], [2.952, 8.87, 17.092], [2.429, 2.767, 20.168], [9.503, 9.469, 19.107], [7.736, 5.804, 18.794], [4.284, 6.735, 22.47], [4.407, 5.847, 18.49], [0.779, 0.484, 18.735], [4.283, 2.737, 24.046], [9.536, 6.699, 24.431], [0.786, 9.459, 22.661], [2.536, 3.885, 24.484], [7.802, 8.362, 18.598], [6.034, 1.444, 24.417], [1.914, 1.981, 13.96], [2.537, 10.574, 22.941], [0.779, 1.489, 22.461], [6.038, 10.575, 22.944], [4.282, 1.484, 22.461], [2.547, 8.096, 20.49], [9.538, 10.579, 22.947], [9.538, 9.142, 24.479], [9.525, 5.56, 20.794], [4.287, 9.457, 22.655], [7.787, 1.488, 22.465], [4.288, 7.991, 24.051], [0.893, 1.669, 20.416], [6.045, 9.703, 19.048], [0.784, 2.737, 24.051], [7.956, 1.628, 20.363], [6.031, 3.886, 24.474], [0.852, 6.85, 20.295], [7.707, 7.071, 20.364], [8.318, 3.033, 16.166], [7.789, 7.991, 24.052], [6.784, 4.118, 16.87], [6.035, 5.325, 22.95], [2.535, 5.326, 22.957], [9.331, 4.401, 19.127], [0.475, 10.233, 13.251], [0.787, 7.993, 24.056], [9.534, 1.446, 24.422], [5.973, 5.58, 20.732], [9.559, 0.269, 20.787], [1.576, 0.6, 16.264], [9.536, 5.329, 22.958], [7.79, 6.737, 22.469], [2.557, 9.475, 19.046], [0.622, 5.509, 18.696], [6.084, 0.596, 20.746], [7.787, 4.211, 22.664], [7.79, 9.46, 22.659], [2.547, 5.674, 20.844], [2.537, 6.698, 24.427], [5.9, 9.921, 16.949], [2.532, 1.444, 24.412], [0.786, 4.212, 22.669], [6.04, 6.695, 24.422], [4.239, 6.816, 20.376], [8.906, 4.134, 14.628], [4.282, 4.208, 22.659], [7.785, 2.739, 24.051], [9.534, 3.888, 24.483], [4.094, 1.68, 20.338], [2.44, 0.235, 20.82], [0.782, 6.74, 22.473], [2.458, 6.491, 11.937], [7.823, 0.348, 18.873], [3.891, 9.825, 11.617], [0.432, 1.499, 13.772], [0.742, 8.36, 18.767], [10.284, 6.856, 15.881], [6.072, 8.251, 20.56], [4.208, 0.255, 18.945], [9.787, 2.827, 20.349], [9.83, 9.906, 16.921], [6.517, 10.288, 15.42], [7.231, 1.383, 15.546], [6.888, 6.442, 14.446], [7.889, 6.797, 16.416], [0.119, 0.905, 16.952], [3.809, 7.209, 17.277], [5.316, 10.064, 14.005], [1.087, 4.312, 15.92], [2.834, 8.95, 13.897], [7.676, 9.144, 15.202], [0.593, 5.55, 16.778], [9.612, 2.329, 17.623], [4.09, 5.937, 11.538], [9.503, 8.064, 20.553], [1.325, 8.676, 15.525], [9.342, 4.822, 17.09]]}, "run_times": ["melt and quench of 2 cells with the learned potential PET-MAD, 64 runs (170 atoms): 3,049 to 9,246 s each on 4 vCPUs (AMD EPYC).", "r²SCAN relaxation, 128 runs (170 atoms): 120 to 1,245 s each on 16 vCPUs (AMD EPYC, Intel Xeon).", "HSE06 single point, 4 runs (170 atoms): 857 to 1,393 s each on 16 vCPUs (AMD EPYC, Intel Xeon)."]}